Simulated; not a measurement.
{"material": "amorphous Sn₀.₇Ta₀.₃O₂.₁₅ on GaN", "family": "amorphous insulators on GaN and silicon carbide", "design": {"channel": "GaN", "host": "Sn", "guest": "Ta", "share": 0.3, "nitrogen": 0}, "what": "one periodic stack of amorphous Sn₀.₇Ta₀.₃O₂.₁₅ and GaN(0001), with two interfaces", "formula": "Ga120Sn24Ta10H18N120O82", "method": "Quenched from the melt with the learned potential PET-MAD, and partly relaxed in r²SCAN with the channel's inner planes held. The barriers use this stack's line-up, HSE06 edges for the channel, and dielectric-dependent PBE0 edges for the vibrating glass. The channel is two mirrored halves, whose backs are capped with hydrogen and face each other across a gap.", "check_against_measurements": {"summary": "Barriers for holes were compared with 18 photoemission values from three groups, mostly of simple oxides on GaN. A change of insulator within one group's values was 0.63 eV off, against 1.03 eV for predicting no change, but among the metal oxides alone it was hardly better than predicting no change. Barriers for electrons failed the same check (1.6 eV off, no better than no change), and oxynitrides, the interface's own dipole and the other properties are unchecked.", "properties": {"barrier for holes": {"bar": "missed, with an error in a change of 0.63 eV, where 0.5 was allowed and predicting no change gives 1.03", "least_change_taken_as_resolved": "0.65 eV"}}, "failed": {"barrier for electrons": "an error in a change of 1.63 eV, against a bar of 0.50 and 1.60 for predicting no change"}}, "known_limit": "Against 12 measured cases on GaN and SiC, ten of this method's conduction edges were within about 0.8 eV, as often high as low. MgO's was about 3 eV too low, and that of an oxide of Al and Ti 1.5 eV too high. So a change in the barrier for electrons between insulators was no better than predicting none.", "caveats": ["By our own rule, a cell is partly crystallised if its cations' strongest Bragg peak is over half a perfect crystal's. Glassy ones have 0.15 to 0.4 of it, and some lie between.", "The hybrid's gaps of these glasses can miss those of real films by about 2 eV either way. Silica's is 9.9 eV against a measured 8.9 (Afanas'ev and Stesmans, 2000), and MgO's barriers on GaN are 2.3 eV for holes and 0.1 for electrons, against a measured 1.2 and 2.8 (Supardan and colleagues, 2019)."], "quench_ps": 13.8, "partly_crystallised": false, "strongest_bragg_peak_of_the_cations": 0.252, "barriers_ev": {"electrons": -0.403, "holes": 1.376}, "r2scan_gap_at_one_k_point_ev": 1.463, "largest_force_left_ev_angstrom": 0.441, "structure_from_learned_potential": {"lattice_angstrom": [[9.567, 5.524, 0.0], [-9.567, 5.524, 0.0], [0.0, 0.0, 46.683]], "sites_fractional": [["Ga", 0.9982, 0.5014, 0.602], ["Ga", 0.1696, 0.837, 0.6014], ["Ga", 0.0029, 0.0029, 0.6001], ["Ga", 0.1644, 0.3367, 0.6033], ["Ga", 0.3333, 0.6679, 0.6021], ["Ga", 0.333, 0.1641, 0.5994], ["Ga", 0.4952, 0.4946, 0.6009], ["Ga", 0.6712, 0.8336, 0.6039], ["Ga", 0.5019, 0.9999, 0.6028], ["Ga", 0.6631, 0.3319, 0.6003], ["Ga", 0.8328, 0.6658, 0.5979], ["Ga", 0.8338, 0.1704, 0.6028], ["N", 0.1659, 0.6678, 0.5882], ["N", 0.3362, 0.9985, 0.5866], ["N", 0.1676, 0.1707, 0.5876], ["N", 0.332, 0.5018, 0.5879], ["N", 0.5044, 0.8327, 0.5889], ["N", 0.4988, 0.3316, 0.5861], ["N", 0.663, 0.6646, 0.5878], ["N", 0.8336, 0.0023, 0.5885], ["N", 0.6668, 0.1669, 0.5876], ["N", 0.8313, 0.498, 0.5868], ["N", 0.0019, 0.8343, 0.5866], ["N", 0.9981, 0.3354, 0.5875], ["Ga", 0.1665, 0.6666, 0.5461], ["Ga", 0.3343, 0.9996, 0.5454], ["Ga", 0.1669, 0.168, 0.5458], ["Ga", 0.3326, 0.5001, 0.5461], ["Ga", 0.501, 0.8334, 0.5466], ["Ga", 0.5002, 0.3333, 0.545], ["Ga", 0.6652, 0.6666, 0.5457], ["Ga", 0.8327, 0.0004, 0.5462], ["Ga", 0.6667, 0.1663, 0.546], ["Ga", 0.8333, 0.4989, 0.5452], ["Ga", 0.0012, 0.8339, 0.5451], ["Ga", 0.9996, 0.3334, 0.5461], ["N", 0.0, 0.5, 0.5317], ["N", 0.1667, 0.8333, 0.5317], ["N", 0.0, 0.0, 0.5317], ["N", 0.1667, 0.3333, 0.5317], ["N", 0.3333, 0.6667, 0.5317], ["N", 0.3333, 0.1667, 0.5317], ["N", 0.5, 0.5, 0.5317], ["N", 0.6667, 0.8333, 0.5317], ["N", 0.5, 0.0, 0.5317], ["N", 0.6667, 0.3333, 0.5317], ["N", 0.8333, 0.6667, 0.5317], ["N", 0.8333, 0.1667, 0.5317], ["Ga", 0.0, 0.5, 0.4898], ["Ga", 0.1667, 0.8333, 0.4898], ["Ga", 0.0, 0.0, 0.4898], ["Ga", 0.1667, 0.3333, 0.4898], ["Ga", 0.3333, 0.6667, 0.4898], ["Ga", 0.3333, 0.1667, 0.4898], ["Ga", 0.5, 0.5, 0.4898], ["Ga", 0.6667, 0.8333, 0.4898], ["Ga", 0.5, 0.0, 0.4898], ["Ga", 0.6667, 0.3333, 0.4898], ["Ga", 0.8333, 0.6667, 0.4898], ["Ga", 0.8333, 0.1667, 0.4898], ["N", 0.1667, 0.6667, 0.476], ["N", 0.3333, 1.0, 0.476], ["N", 0.1667, 0.1667, 0.476], ["N", 0.3333, 0.5, 0.476], ["N", 0.5, 0.8333, 0.476], ["N", 0.5, 0.3333, 0.476], ["N", 0.6667, 0.6667, 0.476], ["N", 0.8333, 1.0, 0.476], ["N", 0.6667, 0.1667, 0.476], ["N", 0.8333, 0.5, 0.476], ["N", 0.0, 0.8333, 0.476], ["N", 1.0, 0.3333, 0.476], ["Ga", 0.1667, 0.6667, 0.4341], ["Ga", 0.3333, 1.0, 0.4341], ["Ga", 0.1667, 0.1667, 0.4341], ["Ga", 0.3333, 0.5, 0.4341], ["Ga", 0.5, 0.8333, 0.4341], ["Ga", 0.5, 0.3333, 0.4341], ["Ga", 0.6667, 0.6667, 0.4341], ["Ga", 0.8333, 1.0, 0.4341], ["Ga", 0.6667, 0.1667, 0.4341], ["Ga", 0.8333, 0.5, 0.4341], ["Ga", 0.0, 0.8333, 0.4341], ["Ga", 1.0, 0.3333, 0.4341], ["N", 0.0, 0.5, 0.4204], ["N", 0.1667, 0.8333, 0.4204], ["N", 0.0, 0.0, 0.4204], ["N", 0.1667, 0.3333, 0.4204], ["N", 0.3333, 0.6667, 0.4204], ["N", 0.3333, 0.1667, 0.4204], ["N", 0.5, 0.5, 0.4204], ["N", 0.6667, 0.8333, 0.4204], ["N", 0.5, 0.0, 0.4204], ["N", 0.6667, 0.3333, 0.4204], ["N", 0.8333, 0.6667, 0.4204], ["N", 0.8333, 0.1667, 0.4204], ["Ga", 0.0, 0.5, 0.3785], ["Ga", 0.1667, 0.8333, 0.3785], ["Ga", 0.0, 0.0, 0.3785], ["Ga", 0.1667, 0.3333, 0.3785], ["Ga", 0.3333, 0.6667, 0.3785], ["Ga", 0.3333, 0.1667, 0.3785], ["Ga", 0.5, 0.5, 0.3785], ["Ga", 0.6667, 0.8333, 0.3785], ["Ga", 0.5, 0.0, 0.3785], ["Ga", 0.6667, 0.3333, 0.3785], ["Ga", 0.8333, 0.6667, 0.3785], ["Ga", 0.8333, 0.1667, 0.3785], ["N", 0.1667, 0.6667, 0.3648], ["N", 0.3333, 1.0, 0.3648], ["N", 0.1667, 0.1667, 0.3648], ["N", 0.3333, 0.5, 0.3648], ["N", 0.5, 0.8333, 0.3648], ["N", 0.5, 0.3333, 0.3648], ["N", 0.6667, 0.6667, 0.3648], ["N", 0.8333, 1.0, 0.3648], ["N", 0.6667, 0.1667, 0.3648], ["N", 0.8333, 0.5, 0.3648], ["N", 0.0, 0.8333, 0.3648], ["N", 1.0, 0.3333, 0.3648], ["H", 0.3333, 1.0, 0.3429], ["H", 0.1667, 0.1667, 0.3429], ["H", 0.3333, 0.5, 0.3429], ["H", 0.5, 0.8333, 0.3429], ["H", 0.6667, 0.6667, 0.3429], ["H", 0.6667, 0.1667, 0.3429], ["H", 0.8333, 0.5, 0.3429], ["H", 0.0, 0.8333, 0.3429], ["H", 1.0, 0.3333, 0.3429], ["Ga", 0.0032, 0.4998, 0.0035], ["Ga", 0.1679, 0.8358, 0.0011], ["Ga", 0.9984, 0.0033, 0.9991], ["Ga", 0.1668, 0.3355, 0.9998], ["Ga", 0.3348, 0.6675, 0.9998], ["Ga", 0.3361, 0.1705, 0.0004], ["Ga", 0.502, 0.5012, 0.0016], ["Ga", 0.6684, 0.8381, 0.0002], ["Ga", 0.4969, 0.9994, 0.999], ["Ga", 0.6669, 0.3347, 0.9994], ["Ga", 0.8342, 0.6659, 0.0011], ["Ga", 0.8352, 0.1712, 0.9981], ["N", 0.1707, 0.6709, 0.0145], ["N", 0.3329, 0.0019, 0.0138], ["N", 0.1673, 0.1685, 0.0129], ["N", 0.3335, 0.5011, 0.014], ["N", 0.4987, 0.8347, 0.0138], ["N", 0.5008, 0.3343, 0.0148], ["N", 0.6696, 0.6699, 0.0136], ["N", 0.8353, 0.0055, 0.0137], ["N", 0.6644, 0.1652, 0.0125], ["N", 0.8351, 0.5, 0.0147], ["N", 0.0006, 0.8372, 0.0134], ["N", 0.0017, 0.3331, 0.0148], ["Ga", 0.1681, 0.6677, 0.056], ["Ga", 0.3339, 0.0005, 0.0555], ["Ga", 0.1668, 0.1669, 0.055], ["Ga", 0.333, 0.5001, 0.0555], ["Ga", 0.4998, 0.8337, 0.0553], ["Ga", 0.5003, 0.3332, 0.0559], ["Ga", 0.6671, 0.6674, 0.0556], ["Ga", 0.8339, 0.0013, 0.0551], ["Ga", 0.6666, 0.1663, 0.0546], ["Ga", 0.8329, 0.4995, 0.056], ["Ga", 0.0002, 0.8345, 0.0554], ["Ga", 1.0, 0.3322, 0.0559], ["N", 0.0, 0.5, 0.0693], ["N", 0.1667, 0.8333, 0.0693], ["N", 0.0, 0.0, 0.0693], ["N", 0.1667, 0.3333, 0.0693], ["N", 0.3333, 0.6667, 0.0693], ["N", 0.3333, 0.1667, 0.0693], ["N", 0.5, 0.5, 0.0693], ["N", 0.6667, 0.8333, 0.0693], ["N", 0.5, 0.0, 0.0693], ["N", 0.6667, 0.3333, 0.0693], ["N", 0.8333, 0.6667, 0.0693], ["N", 0.8333, 0.1667, 0.0693], ["Ga", 0.0, 0.5, 0.1113], ["Ga", 0.1667, 0.8333, 0.1113], ["Ga", 0.0, 0.0, 0.1113], ["Ga", 0.1667, 0.3333, 0.1113], ["Ga", 0.3333, 0.6667, 0.1113], ["Ga", 0.3333, 0.1667, 0.1113], ["Ga", 0.5, 0.5, 0.1113], ["Ga", 0.6667, 0.8333, 0.1113], ["Ga", 0.5, 0.0, 0.1113], ["Ga", 0.6667, 0.3333, 0.1113], ["Ga", 0.8333, 0.6667, 0.1113], ["Ga", 0.8333, 0.1667, 0.1113], ["N", 0.1667, 0.6667, 0.125], ["N", 0.3333, 1.0, 0.125], ["N", 0.1667, 0.1667, 0.125], ["N", 0.3333, 0.5, 0.125], ["N", 0.5, 0.8333, 0.125], ["N", 0.5, 0.3333, 0.125], ["N", 0.6667, 0.6667, 0.125], ["N", 0.8333, 1.0, 0.125], ["N", 0.6667, 0.1667, 0.125], ["N", 0.8333, 0.5, 0.125], ["N", 0.0, 0.8333, 0.125], ["N", 1.0, 0.3333, 0.125], ["Ga", 0.1667, 0.6667, 0.1669], ["Ga", 0.3333, 1.0, 0.1669], ["Ga", 0.1667, 0.1667, 0.1669], ["Ga", 0.3333, 0.5, 0.1669], ["Ga", 0.5, 0.8333, 0.1669], ["Ga", 0.5, 0.3333, 0.1669], ["Ga", 0.6667, 0.6667, 0.1669], ["Ga", 0.8333, 1.0, 0.1669], ["Ga", 0.6667, 0.1667, 0.1669], ["Ga", 0.8333, 0.5, 0.1669], ["Ga", 0.0, 0.8333, 0.1669], ["Ga", 1.0, 0.3333, 0.1669], ["N", 0.0, 0.5, 0.1806], ["N", 0.1667, 0.8333, 0.1806], ["N", 0.0, 0.0, 0.1806], ["N", 0.1667, 0.3333, 0.1806], ["N", 0.3333, 0.6667, 0.1806], ["N", 0.3333, 0.1667, 0.1806], ["N", 0.5, 0.5, 0.1806], ["N", 0.6667, 0.8333, 0.1806], ["N", 0.5, 0.0, 0.1806], ["N", 0.6667, 0.3333, 0.1806], ["N", 0.8333, 0.6667, 0.1806], ["N", 0.8333, 0.1667, 0.1806], ["Ga", 0.0, 0.5, 0.2225], ["Ga", 0.1667, 0.8333, 0.2225], ["Ga", 0.0, 0.0, 0.2225], ["Ga", 0.1667, 0.3333, 0.2225], ["Ga", 0.3333, 0.6667, 0.2225], ["Ga", 0.3333, 0.1667, 0.2225], ["Ga", 0.5, 0.5, 0.2225], ["Ga", 0.6667, 0.8333, 0.2225], ["Ga", 0.5, 0.0, 0.2225], ["Ga", 0.6667, 0.3333, 0.2225], ["Ga", 0.8333, 0.6667, 0.2225], ["Ga", 0.8333, 0.1667, 0.2225], ["N", 0.1667, 0.6667, 0.2362], ["N", 0.3333, 1.0, 0.2362], ["N", 0.1667, 0.1667, 0.2362], ["N", 0.3333, 0.5, 0.2362], ["N", 0.5, 0.8333, 0.2362], ["N", 0.5, 0.3333, 0.2362], ["N", 0.6667, 0.6667, 0.2362], ["N", 0.8333, 1.0, 0.2362], ["N", 0.6667, 0.1667, 0.2362], ["N", 0.8333, 0.5, 0.2362], ["N", 0.0, 0.8333, 0.2362], ["N", 1.0, 0.3333, 0.2362], ["H", 0.3333, 1.0, 0.2581], ["H", 0.1667, 0.1667, 0.2581], ["H", 0.3333, 0.5, 0.2581], ["H", 0.5, 0.8333, 0.2581], ["H", 0.6667, 0.6667, 0.2581], ["H", 0.6667, 0.1667, 0.2581], ["H", 0.8333, 0.5, 0.2581], ["H", 0.0, 0.8333, 0.2581], ["H", 1.0, 0.3333, 0.2581], ["Sn", 0.0062, 0.3513, 0.6664], ["O", 0.827, 0.349, 0.6848], ["O", 0.8383, 0.8235, 0.9172], ["O", 0.6534, 0.3348, 0.6408], ["Sn", 0.5294, 0.3491, 0.9363], ["O", 0.2164, 0.3509, 0.7511], ["O", 0.0158, 0.2334, 0.6973], ["Sn", 0.8604, 0.5197, 0.8794], ["Sn", 0.5686, 0.4975, 0.7217], ["O", 0.3861, 0.5229, 0.8536], ["O", 0.3561, 0.1721, 0.961], ["O", 0.3051, 0.7115, 0.8705], ["O", 0.9795, 0.5028, 0.6417], ["O", 0.8914, 0.8761, 0.7629], ["O", 0.0428, 0.5248, 0.9642], ["O", 0.7025, 0.5143, 0.9063], ["Ta", 0.8744, 0.831, 0.6607], ["O", 0.8096, 0.1845, 0.8309], ["O", 0.9782, 0.1524, 0.7908], ["O", 0.4544, 0.9666, 0.9591], ["O", 0.7319, 0.4013, 0.8499], ["O", 0.1504, 0.3517, 0.6412], ["O", 0.8407, 0.6648, 0.6378], ["O", 0.4696, 0.666, 0.7926], ["O", 0.6441, 0.891, 0.7504], ["O", 0.3031, 0.8351, 0.7867], ["Sn", 0.8803, 0.8391, 0.8407], ["O", 0.7458, 0.6486, 0.7402], ["Ta", 0.6874, 0.2768, 0.8191], ["O", 0.9938, 0.0215, 0.9597], ["O", 0.7177, 0.7546, 0.811], ["O", 0.5049, 0.323, 0.7433], ["O", 0.7763, 0.2275, 0.8893], ["Ta", 0.4513, 0.1905, 0.7714], ["Sn", 0.9962, 0.3214, 0.8058], ["O", 0.867, 0.6663, 0.9619], ["Sn", 0.6536, 0.1655, 0.665], ["O", 0.2798, 0.1389, 0.7865], ["Ta", 0.4396, 0.3117, 0.6666], ["O", 0.1751, 0.4963, 0.7988], ["O", 0.2513, 0.1665, 0.6831], ["Sn", 0.0662, 0.0467, 0.7794], ["O", 0.3315, 0.6919, 0.6412], ["Sn", 0.3089, 0.5439, 0.7652], ["O", 0.0634, 0.7429, 0.9083], ["O", 0.1775, 0.4685, 0.91], ["O", 0.9216, 0.4755, 0.9181], ["Sn", 0.6636, 0.6691, 0.9023], ["O", 0.0754, 0.9124, 0.6877], ["O", 0.9471, 0.7209, 0.8613], ["Sn", 0.2073, 0.5032, 0.8666], ["Sn", 0.8181, 0.5059, 0.665], ["Sn", 0.9477, 0.8268, 0.7246], ["O", 0.8491, 0.3708, 0.796], ["Sn", 0.6728, 0.7462, 0.7684], ["O", 0.4687, 0.1537, 0.6817], ["Sn", 0.8882, 0.1606, 0.8678], ["O", 0.8475, 0.2144, 0.9604], ["O", 0.5761, 0.3349, 0.7992], ["O", 0.153, 0.0238, 0.9143], ["O", 0.9817, 0.1812, 0.9098], ["O", 0.4907, 0.1719, 0.9148], ["Sn", 0.9948, 0.3443, 0.9351], ["O", 0.8708, 0.6803, 0.6894], ["Sn", 0.3392, 0.4903, 0.9367], ["Sn", 0.528, 0.6917, 0.8333], ["O", 0.6836, 0.7206, 0.8621], ["Ta", 0.0035, 0.651, 0.9431], ["O", 0.3999, 0.0343, 0.745], ["O", 0.4963, 0.6688, 0.9159], ["O", 0.4919, 0.4885, 0.9625], ["O", 0.4958, 0.5929, 0.7457], ["O", 0.2949, 0.8586, 0.6948], ["Ta", 0.1802, 0.7776, 0.8729], ["O", 0.672, 0.8631, 0.9622], ["O", 0.3308, 0.9134, 0.9001], ["O", 0.4904, 0.7366, 0.6931], ["O", 0.2961, 0.6843, 0.7391], ["O", 0.6752, 0.3645, 0.9615], ["O", 0.5469, 0.102, 0.7941], ["O", 0.6652, 0.0735, 0.7001], ["O", 0.0058, 0.9781, 0.6391], ["O", 0.3857, 0.4021, 0.6982], ["O", 0.8311, 0.1906, 0.6424], ["Ta", 0.982, 0.0085, 0.9204], ["O", 0.065, 0.3208, 0.8496], ["Sn", 0.5678, 0.0877, 0.8881], ["O", 0.9137, 0.9943, 0.8706], ["O", 0.1646, 0.3551, 0.96], ["Sn", 0.3101, 0.0081, 0.935], ["O", 0.6067, 0.9487, 0.9048], ["O", 0.1631, 0.5349, 0.6882], ["O", 0.3405, 0.1509, 0.6383], ["O", 0.0904, 0.7934, 0.7445], ["O", 0.823, 0.8827, 0.6983], ["Sn", 0.6577, 0.9038, 0.7089], ["Sn", 0.1818, 0.2472, 0.7143], ["O", 0.0403, 0.9454, 0.8163], ["Ta", 0.3157, 0.703, 0.6798], ["O", 0.6263, 0.4434, 0.6857], ["Sn", 0.426, 0.9409, 0.8201], ["O", 0.1068, 0.0634, 0.7368], ["O", 0.0536, 0.5647, 0.865], ["O", 0.1943, 0.8685, 0.6404], ["O", 0.2511, 0.8965, 0.842], ["O", 0.464, 0.4429, 0.6388], ["O", 0.1627, 0.8281, 0.9602], ["O", 0.3539, 0.6647, 0.9596], ["O", 0.5349, 0.1169, 0.8477], ["Sn", 0.5155, 0.8394, 0.9392], ["O", 0.5191, 0.0035, 0.6415], ["Ta", 0.259, 0.9938, 0.6708], ["Ta", 0.2748, 0.8399, 0.7477], ["O", 0.4021, 0.3835, 0.9124], ["O", 0.5411, 0.8744, 0.8381], ["O", 0.72, 0.8252, 0.6426]]}, "structure_after_r2scan": {"lattice_angstrom": [[9.567, 5.524, 0.0], [-9.567, 5.524, 0.0], [0.0, 0.0, 46.683]], "sites_fractional": [["Ga", 0.9964, 0.4997, 0.6019], ["Ga", 0.1682, 0.8357, 0.6001], ["Ga", 0.0008, 0.0008, 0.5997], ["Ga", 0.1622, 0.3348, 0.603], ["Ga", 0.3327, 0.6667, 0.6002], ["Ga", 0.3322, 0.1628, 0.5992], ["Ga", 0.493, 0.4923, 0.6013], ["Ga", 0.6689, 0.8317, 0.6031], ["Ga", 0.5008, 0.9991, 0.6023], ["Ga", 0.6619, 0.3309, 0.6005], ["Ga", 0.8309, 0.6637, 0.5976], ["Ga", 0.8324, 0.1693, 0.6027], ["N", 0.164, 0.6658, 0.5878], ["N", 0.3357, 0.9982, 0.5862], ["N", 0.1663, 0.1689, 0.5878], ["N", 0.3307, 0.4989, 0.5877], ["N", 0.5037, 0.8329, 0.5882], ["N", 0.4979, 0.3308, 0.5863], ["N", 0.6608, 0.6624, 0.5878], ["N", 0.832, 0.0011, 0.5884], ["N", 0.6661, 0.1668, 0.5876], ["N", 0.8298, 0.4965, 0.5868], ["N", 0.9993, 0.8324, 0.5863], ["N", 0.9966, 0.3342, 0.5875], ["Ga", 0.1659, 0.6662, 0.5457], ["Ga", 0.3344, 0.9999, 0.5451], ["Ga", 0.1668, 0.1679, 0.5458], ["Ga", 0.3326, 0.4994, 0.5459], ["Ga", 0.5012, 0.8339, 0.5462], ["Ga", 0.5002, 0.3333, 0.5451], ["Ga", 0.6648, 0.6663, 0.5457], ["Ga", 0.8325, 0.0005, 0.5461], ["Ga", 0.6667, 0.1665, 0.5459], ["Ga", 0.8331, 0.4986, 0.5452], ["Ga", 0.0007, 0.8337, 0.5449], ["Ga", 0.9994, 0.3332, 0.546], ["N", 0.0, 0.5, 0.5317], ["N", 0.1667, 0.8333, 0.5317], ["N", 0.0, 0.0, 0.5317], ["N", 0.1667, 0.3333, 0.5317], ["N", 0.3333, 0.6667, 0.5317], ["N", 0.3333, 0.1667, 0.5317], ["N", 0.5, 0.5, 0.5317], ["N", 0.6667, 0.8333, 0.5317], ["N", 0.5, 0.0, 0.5317], ["N", 0.6667, 0.3333, 0.5317], ["N", 0.8333, 0.6667, 0.5317], ["N", 0.8333, 0.1667, 0.5317], ["Ga", 0.0, 0.5, 0.4898], ["Ga", 0.1667, 0.8333, 0.4898], ["Ga", 0.0, 0.0, 0.4898], ["Ga", 0.1667, 0.3333, 0.4898], ["Ga", 0.3333, 0.6667, 0.4898], ["Ga", 0.3333, 0.1667, 0.4898], ["Ga", 0.5, 0.5, 0.4898], ["Ga", 0.6667, 0.8333, 0.4898], ["Ga", 0.5, 0.0, 0.4898], ["Ga", 0.6667, 0.3333, 0.4898], ["Ga", 0.8333, 0.6667, 0.4898], ["Ga", 0.8333, 0.1667, 0.4898], ["N", 0.1667, 0.6667, 0.476], ["N", 0.3333, 1.0, 0.476], ["N", 0.1667, 0.1667, 0.476], ["N", 0.3333, 0.5, 0.476], ["N", 0.5, 0.8333, 0.476], ["N", 0.5, 0.3333, 0.476], ["N", 0.6667, 0.6667, 0.476], ["N", 0.8333, 1.0, 0.476], ["N", 0.6667, 0.1667, 0.476], ["N", 0.8333, 0.5, 0.476], ["N", 0.0, 0.8333, 0.476], ["N", 1.0, 0.3333, 0.476], ["Ga", 0.1667, 0.6667, 0.4341], ["Ga", 0.3333, 1.0, 0.4341], ["Ga", 0.1667, 0.1667, 0.4341], ["Ga", 0.3333, 0.5, 0.4341], ["Ga", 0.5, 0.8333, 0.4341], ["Ga", 0.5, 0.3333, 0.4341], ["Ga", 0.6667, 0.6667, 0.4341], ["Ga", 0.8333, 1.0, 0.4341], ["Ga", 0.6667, 0.1667, 0.4341], ["Ga", 0.8333, 0.5, 0.4341], ["Ga", 0.0, 0.8333, 0.4341], ["Ga", 1.0, 0.3333, 0.4341], ["N", 0.0, 0.5, 0.4204], ["N", 0.1667, 0.8333, 0.4204], ["N", 0.0, 0.0, 0.4204], ["N", 0.1667, 0.3333, 0.4204], ["N", 0.3333, 0.6667, 0.4204], ["N", 0.3333, 0.1667, 0.4204], ["N", 0.5, 0.5, 0.4204], ["N", 0.6667, 0.8333, 0.4204], ["N", 0.5, 0.0, 0.4204], ["N", 0.6667, 0.3333, 0.4204], ["N", 0.8333, 0.6667, 0.4204], ["N", 0.8333, 0.1667, 0.4204], ["Ga", 0.0, 0.5, 0.3785], ["Ga", 0.1667, 0.8333, 0.3785], ["Ga", 0.0, 0.0, 0.3785], ["Ga", 0.1667, 0.3333, 0.3785], ["Ga", 0.3333, 0.6667, 0.3785], ["Ga", 0.3333, 0.1667, 0.3785], ["Ga", 0.5, 0.5, 0.3785], ["Ga", 0.6667, 0.8333, 0.3785], ["Ga", 0.5, 0.0, 0.3785], ["Ga", 0.6667, 0.3333, 0.3785], ["Ga", 0.8333, 0.6667, 0.3785], ["Ga", 0.8333, 0.1667, 0.3785], ["N", 0.1667, 0.6667, 0.3648], ["N", 0.3333, 1.0, 0.3648], ["N", 0.1667, 0.1667, 0.3648], ["N", 0.3333, 0.5, 0.3648], ["N", 0.5, 0.8333, 0.3648], ["N", 0.5, 0.3333, 0.3648], ["N", 0.6667, 0.6667, 0.3648], ["N", 0.8333, 1.0, 0.3648], ["N", 0.6667, 0.1667, 0.3648], ["N", 0.8333, 0.5, 0.3648], ["N", 0.0, 0.8333, 0.3648], ["N", 1.0, 0.3333, 0.3648], ["H", 0.3333, 1.0, 0.3429], ["H", 0.1667, 0.1667, 0.3429], ["H", 0.3333, 0.5, 0.3429], ["H", 0.5, 0.8333, 0.3429], ["H", 0.6667, 0.6667, 0.3429], ["H", 0.6667, 0.1667, 0.3429], ["H", 0.8333, 0.5, 0.3429], ["H", 0.0, 0.8333, 0.3429], ["H", 1.0, 0.3333, 0.3429], ["Ga", 0.005, 0.5005, 0.0037], ["Ga", 0.1673, 0.8343, 0.0008], ["Ga", 0.9973, 0.0014, 0.9993], ["Ga", 0.1694, 0.3367, 0.9997], ["Ga", 0.3356, 0.6687, 0.9993], ["Ga", 0.3348, 0.1692, 0.9999], ["Ga", 0.501, 0.5007, 0.001], ["Ga", 0.6694, 0.8392, 0.9996], ["Ga", 0.4982, 0.0, 0.9987], ["Ga", 0.6673, 0.3331, 0.9997], ["Ga", 0.8351, 0.6651, 0.0008], ["Ga", 0.8364, 0.1712, 0.999], ["N", 0.1724, 0.6719, 0.0145], ["N", 0.3331, 0.0016, 0.0132], ["N", 0.1669, 0.1681, 0.0125], ["N", 0.3345, 0.5026, 0.0137], ["N", 0.4998, 0.8352, 0.0134], ["N", 0.5003, 0.3338, 0.0142], ["N", 0.6695, 0.6694, 0.0128], ["N", 0.8353, 0.0044, 0.0138], ["N", 0.6654, 0.1647, 0.0128], ["N", 0.8353, 0.4987, 0.0145], ["N", 0.0007, 0.8358, 0.0133], ["N", 0.0046, 0.3343, 0.0148], ["Ga", 0.1685, 0.6681, 0.0561], ["Ga", 0.3339, 0.0005, 0.0554], ["Ga", 0.1666, 0.1669, 0.055], ["Ga", 0.3331, 0.5004, 0.0555], ["Ga", 0.4999, 0.8338, 0.0552], ["Ga", 0.5001, 0.3332, 0.0557], ["Ga", 0.6671, 0.6674, 0.0553], ["Ga", 0.8337, 0.001, 0.0553], ["Ga", 0.6664, 0.166, 0.0549], ["Ga", 0.8329, 0.4994, 0.056], ["Ga", 0.0001, 0.8341, 0.0555], ["Ga", 0.0005, 0.3325, 0.0561], ["N", 0.0, 0.5, 0.0693], ["N", 0.1667, 0.8333, 0.0693], ["N", 0.0, 0.0, 0.0693], ["N", 0.1667, 0.3333, 0.0693], ["N", 0.3333, 0.6667, 0.0693], ["N", 0.3333, 0.1667, 0.0693], ["N", 0.5, 0.5, 0.0693], ["N", 0.6667, 0.8333, 0.0693], ["N", 0.5, 0.0, 0.0693], ["N", 0.6667, 0.3333, 0.0693], ["N", 0.8333, 0.6667, 0.0693], ["N", 0.8333, 0.1667, 0.0693], ["Ga", 0.0, 0.5, 0.1113], ["Ga", 0.1667, 0.8333, 0.1113], ["Ga", 0.0, 0.0, 0.1113], ["Ga", 0.1667, 0.3333, 0.1113], ["Ga", 0.3333, 0.6667, 0.1113], ["Ga", 0.3333, 0.1667, 0.1113], ["Ga", 0.5, 0.5, 0.1113], ["Ga", 0.6667, 0.8333, 0.1113], ["Ga", 0.5, 0.0, 0.1113], ["Ga", 0.6667, 0.3333, 0.1113], ["Ga", 0.8333, 0.6667, 0.1113], ["Ga", 0.8333, 0.1667, 0.1113], ["N", 0.1667, 0.6667, 0.125], ["N", 0.3333, 1.0, 0.125], ["N", 0.1667, 0.1667, 0.125], ["N", 0.3333, 0.5, 0.125], ["N", 0.5, 0.8333, 0.125], ["N", 0.5, 0.3333, 0.125], ["N", 0.6667, 0.6667, 0.125], ["N", 0.8333, 1.0, 0.125], ["N", 0.6667, 0.1667, 0.125], ["N", 0.8333, 0.5, 0.125], ["N", 0.0, 0.8333, 0.125], ["N", 1.0, 0.3333, 0.125], ["Ga", 0.1667, 0.6667, 0.1669], ["Ga", 0.3333, 1.0, 0.1669], ["Ga", 0.1667, 0.1667, 0.1669], ["Ga", 0.3333, 0.5, 0.1669], ["Ga", 0.5, 0.8333, 0.1669], ["Ga", 0.5, 0.3333, 0.1669], ["Ga", 0.6667, 0.6667, 0.1669], ["Ga", 0.8333, 1.0, 0.1669], ["Ga", 0.6667, 0.1667, 0.1669], ["Ga", 0.8333, 0.5, 0.1669], ["Ga", 0.0, 0.8333, 0.1669], ["Ga", 1.0, 0.3333, 0.1669], ["N", 0.0, 0.5, 0.1806], ["N", 0.1667, 0.8333, 0.1806], ["N", 0.0, 0.0, 0.1806], ["N", 0.1667, 0.3333, 0.1806], ["N", 0.3333, 0.6667, 0.1806], ["N", 0.3333, 0.1667, 0.1806], ["N", 0.5, 0.5, 0.1806], ["N", 0.6667, 0.8333, 0.1806], ["N", 0.5, 0.0, 0.1806], ["N", 0.6667, 0.3333, 0.1806], ["N", 0.8333, 0.6667, 0.1806], ["N", 0.8333, 0.1667, 0.1806], ["Ga", 0.0, 0.5, 0.2225], ["Ga", 0.1667, 0.8333, 0.2225], ["Ga", 0.0, 0.0, 0.2225], ["Ga", 0.1667, 0.3333, 0.2225], ["Ga", 0.3333, 0.6667, 0.2225], ["Ga", 0.3333, 0.1667, 0.2225], ["Ga", 0.5, 0.5, 0.2225], ["Ga", 0.6667, 0.8333, 0.2225], ["Ga", 0.5, 0.0, 0.2225], ["Ga", 0.6667, 0.3333, 0.2225], ["Ga", 0.8333, 0.6667, 0.2225], ["Ga", 0.8333, 0.1667, 0.2225], ["N", 0.1667, 0.6667, 0.2362], ["N", 0.3333, 1.0, 0.2362], ["N", 0.1667, 0.1667, 0.2362], ["N", 0.3333, 0.5, 0.2362], ["N", 0.5, 0.8333, 0.2362], ["N", 0.5, 0.3333, 0.2362], ["N", 0.6667, 0.6667, 0.2362], ["N", 0.8333, 1.0, 0.2362], ["N", 0.6667, 0.1667, 0.2362], ["N", 0.8333, 0.5, 0.2362], ["N", 0.0, 0.8333, 0.2362], ["N", 1.0, 0.3333, 0.2362], ["H", 0.3333, 1.0, 0.2581], ["H", 0.1667, 0.1667, 0.2581], ["H", 0.3333, 0.5, 0.2581], ["H", 0.5, 0.8333, 0.2581], ["H", 0.6667, 0.6667, 0.2581], ["H", 0.6667, 0.1667, 0.2581], ["H", 0.8333, 0.5, 0.2581], ["H", 0.0, 0.8333, 0.2581], ["H", 1.0, 0.3333, 0.2581], ["Sn", 0.0039, 0.3507, 0.6664], ["O", 0.8231, 0.3445, 0.6852], ["O", 0.8175, 0.7885, 0.917], ["O", 0.6504, 0.3341, 0.6413], ["Sn", 0.5197, 0.3369, 0.9376], ["O", 0.2138, 0.3288, 0.7543], ["O", 0.0161, 0.2373, 0.6982], ["Sn", 0.82, 0.4317, 0.883], ["Sn", 0.5541, 0.4673, 0.7267], ["O", 0.373, 0.5107, 0.8561], ["O", 0.3434, 0.165, 0.9597], ["O", 0.2546, 0.6889, 0.8545], ["O", 0.9726, 0.4984, 0.6417], ["O", 0.8962, 0.8529, 0.7634], ["O", 0.054, 0.5263, 0.9646], ["O", 0.7084, 0.4912, 0.9075], ["Ta", 0.8668, 0.8254, 0.6599], ["O", 0.7796, 0.1382, 0.8348], ["O", 0.9502, 0.147, 0.7804], ["O", 0.4591, 0.972, 0.9585], ["O", 0.7031, 0.3802, 0.8486], ["O", 0.144, 0.3455, 0.641], ["O", 0.8313, 0.6583, 0.6377], ["O", 0.424, 0.6672, 0.799], ["O", 0.6366, 0.8628, 0.7502], ["O", 0.2537, 0.8059, 0.7948], ["Sn", 0.8623, 0.8353, 0.8409], ["O", 0.7351, 0.6331, 0.7381], ["Ta", 0.6572, 0.2433, 0.8203], ["O", 0.9822, 0.9984, 0.9598], ["O", 0.7005, 0.7458, 0.8109], ["O", 0.4919, 0.2772, 0.742], ["O", 0.7516, 0.2265, 0.8902], ["Ta", 0.4298, 0.1464, 0.771], ["Sn", 0.9602, 0.2686, 0.8107], ["O", 0.8658, 0.6508, 0.9619], ["Sn", 0.6522, 0.1605, 0.6653], ["O", 0.2572, 0.102, 0.7842], ["Ta", 0.4395, 0.3094, 0.6673], ["O", 0.1527, 0.4419, 0.809], ["O", 0.2495, 0.1668, 0.6823], ["Sn", 0.0502, 0.0437, 0.7776], ["O", 0.3376, 0.687, 0.6392], ["Sn", 0.2968, 0.5106, 0.7736], ["O", 0.0634, 0.7268, 0.9066], ["O", 0.1774, 0.4562, 0.907], ["O", 0.9256, 0.4557, 0.9204], ["Sn", 0.6386, 0.626, 0.9018], ["O", 0.0801, 0.9089, 0.6872], ["O", 0.9501, 0.7254, 0.8537], ["Sn", 0.182, 0.4817, 0.8592], ["Sn", 0.8118, 0.5005, 0.6656], ["Sn", 0.9545, 0.8216, 0.7227], ["O", 0.8248, 0.329, 0.7991], ["Sn", 0.6818, 0.7313, 0.7681], ["O", 0.4687, 0.1505, 0.6818], ["Sn", 0.851, 0.1274, 0.8738], ["O", 0.8569, 0.212, 0.9614], ["O", 0.5534, 0.2986, 0.7977], ["O", 0.1321, 0.9968, 0.9137], ["O", 0.9596, 0.156, 0.912], ["O", 0.4631, 0.1678, 0.9123], ["Sn", 0.0073, 0.336, 0.9362], ["O", 0.8735, 0.6778, 0.6888], ["Sn", 0.3432, 0.5037, 0.9343], ["Sn", 0.5144, 0.6791, 0.8359], ["O", 0.6716, 0.6911, 0.8619], ["Ta", 0.0019, 0.6382, 0.9425], ["O", 0.3833, 0.9826, 0.747], ["O", 0.4972, 0.6815, 0.9134], ["O", 0.4822, 0.479, 0.9617], ["O", 0.4941, 0.545, 0.7605], ["O", 0.3007, 0.8537, 0.6895], ["Ta", 0.1211, 0.7446, 0.8673], ["O", 0.674, 0.8649, 0.9613], ["O", 0.3456, 0.8949, 0.9036], ["O", 0.4849, 0.7236, 0.6949], ["O", 0.2725, 0.6447, 0.748], ["O", 0.6638, 0.3403, 0.9612], ["O", 0.5153, 0.0595, 0.7973], ["O", 0.6657, 0.0628, 0.6995], ["O", 0.9984, 0.9716, 0.6388], ["O", 0.3825, 0.3962, 0.7017], ["O", 0.8288, 0.1888, 0.6424], ["Ta", 0.9583, 0.976, 0.9209], ["O", 0.0308, 0.2812, 0.8541], ["Sn", 0.5348, 0.0637, 0.8898], ["O", 0.8876, 0.9682, 0.8739], ["O", 0.1774, 0.3558, 0.9589], ["Sn", 0.2975, 0.994, 0.9345], ["O", 0.6359, 0.9721, 0.9048], ["O", 0.1619, 0.5358, 0.687], ["O", 0.3439, 0.1498, 0.6382], ["O", 0.0756, 0.7602, 0.743], ["O", 0.8238, 0.8782, 0.6986], ["Sn", 0.6539, 0.8922, 0.7091], ["Sn", 0.1772, 0.2403, 0.7147], ["O", 0.0097, 0.9818, 0.8184], ["Ta", 0.3183, 0.6988, 0.6774], ["O", 0.6204, 0.4388, 0.6878], ["Sn", 0.3961, 0.9038, 0.8263], ["O", 0.0928, 0.0506, 0.7353], ["O", 0.0104, 0.5261, 0.8643], ["O", 0.1894, 0.8681, 0.6388], ["O", 0.2417, 0.9103, 0.8484], ["O", 0.4597, 0.4382, 0.6394], ["O", 0.1581, 0.8203, 0.9597], ["O", 0.3591, 0.6699, 0.9589], ["O", 0.5173, 0.0967, 0.8494], ["Sn", 0.5218, 0.8474, 0.9378], ["O", 0.5166, 0.0028, 0.641], ["Ta", 0.261, 0.9903, 0.6693], ["Ta", 0.2482, 0.7971, 0.7555], ["O", 0.4485, 0.4284, 0.9095], ["O", 0.5327, 0.8621, 0.8443], ["O", 0.7132, 0.8213, 0.6424]]}, "definitions": "The barrier for holes is the channel's valence edge less the insulator's, and that for electrons is the insulator's conduction edge less the channel's. By our own rule, the glass's valence edge passes over one filled level for every 20 anions, which in oxides usually puts it 0.2 to 0.7 eV under the highest, and with nitrogen can put it further. Its conduction edge passes over up to as many empty levels that are spread over fewer than ten atoms.", "run_times": ["r²SCAN and HSE06 on the channel's crystal (4 atoms): 11 s on 16 vCPUs (Intel Xeon).", "melt, quench and vibrations of the glass with PET-MAD, 6 runs (104 atoms): 1,802 to 2,399 s each on 4 vCPUs (AMD EPYC).", "r²SCAN relaxation of the glass in the DFT code, 6 runs (104 atoms): 273 to 554 s each on 16 vCPUs (Intel Xeon).", "levels of the glass in the DFT code, once with HSE06 and twice with dielectric-dependent PBE0, 6 runs (104 atoms): 422 to 854 s each on 16 vCPUs (Intel Xeon).", "melt and quench of the insulator on the channel with PET-MAD, 10 runs (284 atoms): 548 to 3,017 s each on 16 vCPUs (AMD EPYC, Intel Xeon).", "r²SCAN relaxation of the stack in the DFT code, 10 runs (374 atoms): 491 to 1,434 s each on 16 vCPUs (Intel Xeon)."]}